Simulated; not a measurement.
{"material": "GaN, stress-free", "series": ["Wurtzites, in a cell of 48 formula units, stress-free: the host changes"], "method": "Plane-wave PAW DFT in our DFT code, with static nuclei, in a neutral periodic cell of 48 formula units, Ga48N48. Structures were searched with the learned potential PET-MAD, which also proposed the steps, and relaxed on r²SCAN+rVV10's forces at the k-point (¼, ¼, ¼). Values in r²SCAN, PBEsol and LDA are each relaxed again in that functional, on its own lattice, and HSE06's are single points on the r²SCAN+rVV10 structures. Energies, gaps and charges are taken on four k-points that include Γ, after a search for lower electronic states, which also tries spin in the main method, and in the others if the gap is narrow. A gap is between the last filled and the first empty level there, a defect's included. The smooth cutoff is centred at 570 eV, or 510 eV in HSE06. The cell's size and c/a are free, and it keeps its hexagonal shape. The RPA (with screening to 400 eV) is a single point on r²SCAN's orbitals, with the r²SCAN+rVV10 structures folded back to their small cells (8×8×5 k-points for 4 atoms). Coordinations are Hoppe's effective ones, with their weighted bond lengths. Uniform reversal is a climbing elastic band on which the columns of atoms along c are held in step. The atoms are otherwise free. A barrier is its top over the starting state. That top wasn't tested for a second unstable direction, so a lower way may lie beside it. The polarisation is half the charge that a reversal moves along c, by Berry phases. Those phases, and the images' and the reversed state's energies, are at (¼, ¼, ¼). The steepest slope is the field along c at which the band's own path would run downhill throughout. Nothing is relaxed in a field, so it only estimates the intrinsic coercive field. Real films switch by nuclei and moving walls, at lower fields. The free path holds no atoms, and its barrier depends on the cell's size. It was searched with PET-MAD, on which its way between the saddles rests. The other methods have only the saddle that is highest in the main one.", "known_errors": ["The checks against measurements give mean differences, for r²SCAN+rVV10 unless another method is named. Our marks were set beforehand. A value's is in brackets, and changes between compositions or stresses have to be within 50% of their size, with 80% going the right way.", "The polarisation, against the remanent one of AlScN, AlBN, AlYN, AlGdN, GaScN and ZnMgO films: 7% off on 15 values (mark 10%); the changes are 37% off; 6 of 6 go the right way. This met our marks.", "The steepest slope of a uniform reversal's energy against its polarisation, in stress-free cells, against alloy films' coercive fields: 4.0 times as large on 9 values (mark 50%). This missed our marks. In clamped AlScN it's 6 times. Films switch by nuclei and moving walls.", "That slope's relative changes, against those of coercive fields: the changes are 39% off; 12 of 14 go the right way. This met our marks.", "Barriers have no measured values. Other dopants weren't checked, nor the effects of vacancies.", "VASP's r²SCAN+rVV10 differs by 1% on 6 barriers (of 228 meV per formula unit on average).", "In undoped crystals, on 24 barriers (of 409 meV per formula unit on average), the differences from the RPA are 3% for r²SCAN+rVV10, 4% for r²SCAN, 8% for PBEsol, 4% for LDA and 2% for HSE06.", "The free path is searched twice, the second time harder, and the lower sound one is kept. ", "Our DFT code warns that the Berry phases' mesh is coarse, but 2×2×4 k-points changed 7 polarisations by 0.2% at most.", "Another quasi-random arrangement of the dopants changed 12 uniform barriers by 4% on average, and 19 meV per formula unit at most."], "starting_state": {"r²SCAN+rVV10": {"a_A": 3.177, "c_A": 5.174, "c_over_a": 1.629, "mean_u": 0.3767, "least_and_most_buckling_of_a_column_A": [0.64, 0.64], "volume_per_cation_site_A3": 22.61, "by_element": {"Ga": {"coordination": 4.0, "bond_A": 1.944, "bader_charge_e": 1.67}, "N": {"coordination": 4.0, "bond_A": 1.944, "bader_charge_e": -1.67}}}, "gap_eV": {"r²SCAN+rVV10": 2.37, "HSE06": 3.26}}, "uniform_reversal": {"by the layered hexagonal structure": {"motion": "Each buckled layer flattens, and buckles the other way.", "barrier_meV_per_formula_unit": {"r²SCAN+rVV10": 490.2, "r²SCAN": 495.4, "PBEsol": 468.1, "LDA": 487.0, "HSE06": 489.7, "RPA@r²SCAN": 488.3}, "polarisation_uC_per_cm2": {"r²SCAN+rVV10": 134.2, "r²SCAN": 133.5, "PBEsol": 133.7, "LDA": 136.6}, "steepest_slope_as_a_field_there_and_back_MV_per_cm": {"r²SCAN+rVV10": [40.7, 40.8], "r²SCAN": [38.7, 38.7], "PBEsol": [39.2, 39.4], "LDA": [41.2, 41.3]}, "reversed_state's_energy_meV_per_formula_unit": {"r²SCAN+rVV10": 0.0, "r²SCAN": 0.0, "PBEsol": 0.0, "LDA": 0.0}, "r²SCAN+rVV10": {"anions'_mean_travel_against_the_cations_A": 1.276, "effective_charge_of_an_anion_over_that_travel_e": -2.97, "images": {"charge_switched_uC_per_cm2": [0.0, 6.9, 18.6, 38.1, 65.1, 97.3, 134.2, 171.0, 203.2, 230.2, 249.7, 261.4, 268.4], "energy_meV_per_formula_unit": [0.0, 25.7, 93.1, 195.9, 325.8, 441.3, 490.9, 441.5, 326.0, 196.2, 93.4, 26.1, 0.0], "largest_force_left_eV_per_A": 0.04}}, "top": {"r²SCAN+rVV10": {"a_A": 3.3, "c_A": 4.712, "c_over_a": 1.428, "mean_u": 0.5, "least_and_most_buckling_of_a_column_A": [0.0, 0.0], "volume_per_cation_site_A3": 22.22, "by_element": {"Ga": {"coordination": 3.4, "bond_A": 1.932, "bader_charge_e": 1.71}, "N": {"coordination": 3.4, "bond_A": 1.932, "bader_charge_e": -1.71}}}, "gap_eV": {"r²SCAN+rVV10": 1.92, "HSE06": 2.75}}}}, "lowest_free_path_found": {"search": "PET-MAD relaxed 10 paths, towards 1 reversed state. The one that was kept, by its r²SCAN+rVV10 top, began as the route by the layered hexagonal structure, taken by single columns. It has 21 high summits in PET-MAD, of which r²SCAN+rVV10 refined 1.", "barrier_meV_per_formula_unit": {"r²SCAN+rVV10": 126.2, "r²SCAN": 120.0, "PBEsol": 118.5, "LDA": 126.6, "HSE06": 116.4}, "r²SCAN+rVV10": {"barrier_eV_per_cell": 6.06, "barrier_over_the_lowest_uniform_one": 0.26, "columns_at_the_top": {"under a fifth of the way": 18, "on their way": 1, "over four fifths of the way": 5}}, "top": {"r²SCAN+rVV10": {"a_A": 3.194, "c_A": 5.248, "c_over_a": 1.643, "mean_u": 0.4331, "least_and_most_buckling_of_a_column_A": [-0.65, 0.67], "volume_per_cation_site_A3": 23.18, "by_element": {"Ga": {"coordination": 3.9, "bond_A": 1.94, "bader_charge_e": 1.67}, "N": {"coordination": 3.9, "bond_A": 1.94, "bader_charge_e": -1.67}}}, "gap_eV": {"r²SCAN+rVV10": 2.2, "HSE06": 3.08}}}, "r²SCAN+rVV10_structure_at_the_top_by_the_layered_hexagonal_structure": {"cell_A": [[9.9, 0.0, 0.0], [0.0, 11.431, 0.0], [0.0, 0.0, 9.424]], "fractional_positions": {"Ga": "0.0000 0.0000 0.9692; 0.1667 0.2500 0.9692; 0.0000 0.1667 0.2192; 0.1666 0.4167 0.2192; 0.0000 0.0000 0.4692; 0.1667 0.2500 0.4692; 0.0000 0.1667 0.7192; 0.1666 0.4167 0.7192; 0.0000 0.5000 0.9692; 0.1667 0.7500 0.9692; 0.0000 0.6667 0.2192; 0.1666 0.9167 0.2192; 0.0000 0.5000 0.4692; 0.1667 0.7500 0.4692; 0.0000 0.6667 0.7192; 0.1666 0.9167 0.7192; 0.3334 0.0000 0.9692; 0.5000 0.2500 0.9692; 0.3333 0.1667 0.2192; 0.5000 0.4167 0.2192; 0.3334 0.0000 0.4692; 0.5000 0.2500 0.4692; 0.3333 0.1667 0.7192; 0.5000 0.4167 0.7192; 0.3334 0.5000 0.9692; 0.5000 0.7500 0.9692; 0.3333 0.6667 0.2192; 0.5000 0.9167 0.2192; 0.3334 0.5000 0.4692; 0.5000 0.7500 0.4692; 0.3333 0.6667 0.7192; 0.5000 0.9167 0.7192; 0.6667 0.0000 0.9692; 0.8334 0.2500 0.9692; 0.6666 0.1667 0.2192; 0.8333 0.4167 0.2192; 0.6667 0.0000 0.4692; 0.8334 0.2500 0.4692; 0.6666 0.1667 0.7192; 0.8333 0.4167 0.7192; 0.6667 0.5000 0.9692; 0.8334 0.7500 0.9692; 0.6666 0.6667 0.2192; 0.8333 0.9167 0.2192; 0.6667 0.5000 0.4692; 0.8334 0.7500 0.4692; 0.6666 0.6667 0.7192; 0.8333 0.9167 0.7192", "N": "0.0000 0.0000 0.2192; 0.1667 0.2500 0.2192; 0.0000 0.1667 0.4692; 0.1666 0.4167 0.4692; 0.0000 0.0000 0.7192; 0.1667 0.2500 0.7192; 0.0000 0.1667 0.9692; 0.1666 0.4167 0.9692; 0.0000 0.5000 0.2192; 0.1667 0.7500 0.2192; 0.0000 0.6667 0.4692; 0.1666 0.9167 0.4692; 0.0000 0.5000 0.7192; 0.1667 0.7500 0.7192; 0.0000 0.6667 0.9692; 0.1666 0.9167 0.9692; 0.3333 0.0000 0.2192; 0.5000 0.2500 0.2192; 0.3333 0.1667 0.4692; 0.5000 0.4167 0.4692; 0.3333 0.0000 0.7192; 0.5000 0.2500 0.7192; 0.3333 0.1667 0.9692; 0.5000 0.4167 0.9692; 0.3333 0.5000 0.2192; 0.5000 0.7500 0.2192; 0.3333 0.6667 0.4692; 0.5000 0.9167 0.4692; 0.3333 0.5000 0.7192; 0.5000 0.7500 0.7192; 0.3333 0.6667 0.9692; 0.5000 0.9167 0.9692; 0.6667 0.0000 0.2192; 0.8333 0.2500 0.2192; 0.6666 0.1667 0.4692; 0.8333 0.4167 0.4692; 0.6667 0.0000 0.7192; 0.8333 0.2500 0.7192; 0.6666 0.1667 0.9692; 0.8333 0.4167 0.9692; 0.6667 0.5000 0.2192; 0.8333 0.7500 0.2192; 0.6666 0.6667 0.4692; 0.8333 0.9167 0.4692; 0.6667 0.5000 0.7192; 0.8333 0.7500 0.7192; 0.6666 0.6667 0.9692; 0.8333 0.9167 0.9692"}}, "run_times": ["one route's r²SCAN+rVV10 relaxations and elastic bands in our DFT code, with starts and steps from PET-MAD (96 atoms): 826 s on 4 vCPUs (AMD EPYC).", "a search for paths with PET-MAD, and its r²SCAN+rVV10 saddles in our DFT code (96 atoms): 2,151 s on 8 vCPUs (AMD EPYC).", "a search for paths with PET-MAD, and its r²SCAN+rVV10 saddles in our DFT code (96 atoms): 3,422 s on 16 vCPUs (AMD EPYC).", "r²SCAN+rVV10 single points in our DFT code, with a search for lower electronic states and Bader charges (96 atoms): 426 s on 8 vCPUs (AMD EPYC).", "the phases, bands and saddle relaxed again in r²SCAN, in our DFT code, with steps from PET-MAD (96 atoms): 991 s on 4 vCPUs (AMD EPYC).", "r²SCAN single points in our DFT code, with a search for lower electronic states (96 atoms): 88 s on 8 vCPUs (AMD EPYC).", "the phases, bands and saddle relaxed again in PBEsol, in our DFT code, with steps from PET-MAD (96 atoms): 363 s on 4 vCPUs (AMD EPYC).", "PBEsol single points in our DFT code, with a search for lower electronic states (96 atoms): 112 s on 8 vCPUs (AMD EPYC).", "the phases, bands and saddle relaxed again in LDA, in our DFT code, with steps from PET-MAD (96 atoms): 591 s on 4 vCPUs (AMD EPYC).", "LDA single points in our DFT code, with a search for lower electronic states (96 atoms): 58 s on 8 vCPUs (AMD EPYC).", "HSE06 single points in our DFT code, with a search for lower electronic states (96 atoms): 57 s on one H200.", "single point with r²SCAN, then the RPA, in our DFT code, 5 runs (2 to 4 atoms): 10 to 19 s each on one H200.", "r²SCAN+rVV10 single points in our DFT code, with a search for lower electronic states and Berry phases (96 atoms): 120 s on 8 vCPUs (AMD EPYC).", "r²SCAN single points in our DFT code, with a search for lower electronic states and Berry phases (96 atoms): 122 s on 8 vCPUs (AMD EPYC).", "PBEsol single points in our DFT code, with a search for lower electronic states and Berry phases (96 atoms): 87 s on 8 vCPUs (AMD EPYC).", "LDA single points in our DFT code, with a search for lower electronic states and Berry phases (96 atoms): 92 s on 8 vCPUs (AMD EPYC)."]}